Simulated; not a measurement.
{"formula": "NaAl11O17", "space_group": "P6_3/mmc", "property": "the elastic constants, and the bulk, shear and Young's moduli", "method": {"name": "small strains, starting from the crystal as relaxed in r²SCAN", "program": "VASP 6.6.1", "run_in": "r²SCAN", "as_run": ["VASP strained the relaxed crystal, in r²SCAN."], "in_general": "The cell is strained slightly along each independent direction, its atoms are relaxed, and the elastic constants are read from the stresses, in the ground state's own method and magnetic order. The moduli are Hill's means for a dense polycrystal at 0 K. They say how a perfect crystal gives at first, and nothing of when it yields or breaks. Our DFT code, VASP or ABINIT gives the forces and stresses, and our own scripts fit the constants to them. Outside our DFT code they also relax the atoms, and they correct VASP's stress for its cutoff.", "caveats": ["Real β-alumina has extra Na and O, disordered in its conducting planes. This is the ideal NaAl₁₁O₁₇."]}, "notes": ["VASP strained the relaxed crystal, in r²SCAN."], "caution": "Some of these results are doubtful; see the notes after them.", "values": {"bulk_modulus_in_GPa": null, "shear_modulus_in_GPa": null, "Young's_modulus_in_GPa": null}, "structure": {"cell": {"a": 5.592, "c": 22.574}, "sites": [["Na", "2c", "1/3", "2/3", 0.25], ["Al", "2a", 0, 0, 0], ["Al", "4f", "1/3", "2/3", 0.5248], ["Al", "4f", "1/3", "2/3", 0.6754], ["Al", "12k", 0.1675, 0.335, 0.1067], ["O", "2d", "1/3", "2/3", 0.75], ["O", "4e", 0, 0, 0.1413], ["O", "4f", "1/3", "2/3", 0.0554], ["O", "12k", 0.1571, 0.3142, 0.5498], ["O", "12k", 0.4968, 0.9936, 0.1458]], "relaxed_in": "r²SCAN", "starting_structure": "a calculated one from the Materials Project"}, "notes_on_the_results": {"notes": ["Stiffness: a strain of about 1% moves atoms by up to 0.16 Å, too far for the stresses to be taken as linear in it, so there are no reliable elastic constants. The crystal is very soft along that motion, or unstable. Atoms of the site Na move furthest, one of them roughly along [1−10], under the strain ε₁ = −0.2%, ε₂ = −0.8%, ε₄ = −0.7%, ε₅ = +1.3%, ε₆ = −0.9% (x along a and y in the plane of a and b).", "A linear fit to the stresses all the same gives, in GPa, C₁₁ = 350, C₁₂ = 137, C₁₃ = 69.6, C₃₃ = 278, C₄₄ = 41.0 (atoms relaxed under strains of about 1%, x along a and y in the plane of a and b). Hill's mean of those gives a bulk modulus of 167 GPa and a shear modulus of 75.3 GPa. These numbers may be far off, and don't count as results."]}, "run_times": {"this_calculation": ["The learned potential PET-OMat, finite-difference Hessian to precondition DFT's relaxation, 4 runs (58 atoms): 22 to 49 s each on 4 vCPUs (AMD EPYC), summing to 2.4 min.", "VASP, r²SCAN relaxation in a fixed cell for the elastic constants, 2 runs (58 atoms, 54 k-points, 3 steps): 22 to 32 min each on 16 vCPUs.", "VASP, r²SCAN relaxation in a fixed cell for the elastic constants, 2 runs (58 atoms, 54 k-points): 60 min (6 steps) and 2.1 h (11 steps) on 32 vCPUs (AMD EPYC).", "Together these used 114 vCPU-hours."]}}